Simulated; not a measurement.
{"formula": "MgInRhO4", "space_group": "P4_122", "property": "elastic stiffness", "method": {"name": "r²SCAN, from the stresses under strains of about 1% with the atoms relaxed, at 0 K", "program": "dft", "known_error": "In our tests of r²SCAN on semiconductors and insulators without moments, the bulk modulus was typically 6% from the measured one (167 crystals), and the shear modulus 4%, mostly too high (57)."}, "notes": ["The constants are the independent ones, in Voigt's notation, with x along a and y in the plane of a and b.", "The first three moduli are a polycrystal's, as Hill's means of Reuss's and Voigt's bounds, and they give the sound speeds and the Debye temperature. The hydrostatic bulk modulus is a single crystal's, in the limit of zero pressure. The minimum conductivity is Cahill's estimate of what vibrations alone would carry in the same solid fully disordered, at high temperature, and isn't the crystal's.", "An elastically stable crystal can still have unstable vibrations.", "The remaining notes are on the crystal's structure and ground state.", "The gap of an oxide of Zn, Cd, In or tetravalent Sn in r²SCAN is often half the real one."], "structure": {"cell": {"a": 6.128, "c": 8.687}, "sites": [["Mg", "4a", 0, 0.2445, 0], ["In", "4c", 0.2524, 0.2524, 0.375], ["Rh", "4b", 0.5, 0.2461, 0], ["O", "8d", 0.0214, 0.253, 0.7613], ["O", "8d", 0.2516, 0.4725, 0.9852]], "relaxed_in": "r²SCAN", "starting_structure": "a calculated one from the Open Quantum Materials Database"}, "values": {"bulk_modulus_GPa": 177, "shear_modulus_GPa": 52.5, "young_modulus_GPa": 143, "poisson_ratio": 0.36, "elastically_stable": true, "elastic_constants_GPa": {"C11": 254, "C12": 117, "C13": 156, "C33": 226, "C44": 73.6, "C66": 33.1}, "density_g_per_cm3": 6.23, "hydrostatic_bulk_modulus_GPa": 177, "bulk_modulus_bounds_GPa": [177, 177], "shear_modulus_bounds_GPa": [48.8, 56.3], "universal_anisotropy_index": 0.77, "bulk_over_shear_modulus": 3.37, "young_moduli_along_x_y_z_GPa": [145, 145, 94.2], "linear_compressibilities_along_x_y_z_per_TPa": [2.0, 2.0, 1.65], "longitudinal_sound_speed_km_per_s": 6.3, "transverse_sound_speed_km_per_s": 2.9, "mean_sound_speed_km_per_s": 3.27, "debye_temperature_K": 430, "minimum_lattice_thermal_conductivity_W_per_m_K": 1.3}, "ground_state": {"method": "r²SCAN", "program": "dft", "energy_above_hull_meV_per_atom": 9, "magnetic_order": "none"}, "run_times": {"this_property": ["r²SCAN relaxation in a fixed cell for the elastic constants, 5 runs (28 atoms, 64 k-points): from 17 s (3 steps) to 34 s (5 steps) on 16 vCPUs (AMD EPYC), summing to 2.3 min."]}}